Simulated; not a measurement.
{"formula": "RhGa", "space_group": "Pm-3m", "property": "surface energy and work function", "of": {"face": "(1 1 1)", "termination": "half a plane of Ga, with Rh at 0.87 Å beneath it as cut"}, "method": {"name": "r²SCAN on a slab", "program": "dft", "known_error": "In our r²SCAN tests, work functions were 0.2 eV too low on average and up to 0.7 (37 faces of 16 crystals), and five elements' mean surface energies within 21% of measurement; compounds' are untested."}, "notes": ["The surface stress is rough: in our test on one face of a metal, it went from 0.8 to 1.9 N/m with the mesh and the thickness.", "The cut leaves half of one plane on each side, and a face that ends in a whole plane can have very different values.", "The cut breaks 38.4 Rh–Ga (2.60 Å), 19.2 Ga–Ga (3.00 Å) and 19.2 Rh–Rh (3.00 Å) bonds per nm², for the two new faces together.", "The slab is bare and stoichiometric. A learned potential (PET-OMat) chose its cut and starting positions, from which r²SCAN relaxed it. A reconstruction may have been missed, and no other thickness was tried."], "values": {"surface_energy_J_per_m2": 1.65, "work_function_eV": 4.43, "tensile_surface_stress_averaged_over_directions_N_per_m": 1.8, "outer_atoms_move_out_from_slab_middle_A": {"Ga": -0.18}}, "structure": {"cell": {"a": 3.003}, "sites": [["Rh", "1a", 0, 0, 0], ["Ga", "1b", 0.5, 0.5, 0.5]], "relaxed_in": "r²SCAN", "starting_structure": "a measured one from the Crystallography Open Database", "slab": {"atoms": 36, "thickness_A": 15.6, "surface_cell": {"a": 4.25, "b": 7.36, "gamma": 90.0}}}, "ground_state": {"method": "r²SCAN", "program": "dft", "energy_above_hull_meV_per_atom": 0, "magnetic_order": "none"}, "notes_on_the_results": {"notes": ["Another cut of this face gives 1.69 J/m², as the mean of its two sides.", "Another cut of this face gives 1.59 J/m²."]}, "run_times": {"this_property": ["The learned potential PET-OMat, first guess at the structure, which DFT may not use (2 atoms): 8 s on 4 vCPUs (AMD EPYC).", "The learned potential PET-OMat, screening and relaxations of candidate slabs, 3 runs (at most 112 atoms): from 15 s (1 face) to 36 s (7 faces) on 16 vCPUs (Intel Xeon), summing to 68 s.", "r²SCAN relaxation in a fixed cell, 2 runs (cell with vacuum): 24 s (20 atoms, 81 k-points, 4 steps) and 55 s (14 atoms, 108 k-points, 5 steps) on 4 vCPUs.", "r²SCAN relaxation in a fixed cell, 3 runs (cell with vacuum): from 18 s (18 atoms, 81 k-points, 5 steps) to 40 s (36 atoms, 45 k-points, 6 steps) on 16 vCPUs (AMD EPYC), summing to 87 s.", "r²SCAN single point, 5 runs (cell with vacuum): from 17 s (18 atoms, 169 k-points) to 69 s (36 atoms, 104 k-points) on 16 vCPUs (AMD EPYC), summing to 3.7 min.", "r²SCAN single point, 4 runs: from 8 s (4 atoms, 3,718 k-points) to 48 s (4 atoms, 3,952 k-points) on 4 vCPUs, summing to 1.7 min.", "Together these used 1.9 vCPU-hours.", "These runs were for 5 cuts of its faces together."]}}